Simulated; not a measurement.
{"fragment": "CHC", "formula": "C2H", "covered_by": "O*, 6 in the cell, or 5.5 a nm²", "face": "Ir(211)", "about": "Part of a network of reactions for the thermal atomic layer deposition of Ir on itself. The slab was cut from the crystal at rev-vdW-DF2's lattice (a = 3.859 Å), and is 8.5 Å thick, with its lowest 50% of atoms held. It has (111) terraces three atoms wide, between (100) steps. In rev-vdW-DF2's tests of this slab with Cl, CO and an adatom, a finer k-mesh than the energies' moved an energy of adsorption by up to 0.008 eV (0.4%), a wider cell (where the site was the same) by 0.009 eV (0.5%), and more held layers by 0.02 eV (1.2%), where the percentages are of those energies' mean size.", "method": "Plane-wave PAW DFT in our DFT code. rev-vdW-DF2 made the structures and vibrations, from starts that learned potentials proposed, and r²SCAN+rVV10, optB88-vdW and RPBE are single points on those structures. optB88-vdW is close kin to rev-vdW-DF2, so their agreement shows little. RPBE has no dispersion, so it binds large fragments too weakly, to the slab and to each other. A star marks what is adsorbed. Energies are electronic, with no zero-point energy unless they say so. PET-MAD ran with D3 dispersion. The slab is Ir72, with its lowest 36 atoms held, in a cell of 1.09 nm² by 25 Å, with a dipole correction. Its k-mesh is 2×2 shifted for structures and 3×3 shifted for energies, which are extrapolated from a Gaussian smearing of 0.2 eV. Each energy had a search for lower electronic states. rev-vdW-DF2's also tested for a magnet, and the other methods have spin only where it found one. In a bond or a structure the slab's atoms are marked (s) and the layer's (l), and z is from the slab's highest atom under the layer alone. Atoms count as bonded within 1.22 times the sum of their covalent radii plus 0.1 Å, and hollows of different stacking aren't told apart. Wavenumbers are with the slab held still, so by the reduced mass the stretch of a bond to one of its atoms is too low, by up to about half where that atom is much the lighter. The layer is held still too, so the stretch of a heavy atom's bond to one of its light atoms can be several times too low. The layer's copies are spectators, and whatever the equation names is added to them. Every structure has that same count, which stay whole on the slab but are arranged anew, and its energy is taken against the layer alone, as its own search arranged it, which needn't be the lowest way. What is added can squeeze the spectators into the rest of a small cell, which can cost more than on a wide face at this coverage. Only a metal atom that is added, bare or in a complex, may bond to spectators, and not if one of its ligands is their like. Any other bond to one counts as another species, and so as another step. Whether such a layer would form, or last at a process's temperature, isn't tested here.", "the_layer_alone_in_rev-vdW-DF2": {"copies_by_their_bonds": {"O to 2 Ir": 4, "O to 3 Ir": 2}}, "known_errors": ["Against 9 binding energies of H, O and small molecules on Ru, Rh and Ir, derived from measurements, the mean absolute error was 0.33 eV (29% of the mean size) in rev-vdW-DF2, 0.49 (43%) in r²SCAN+rVV10, 0.33 (29%) in optB88-vdW and 0.29 (25%) in RPBE. In rev-vdW-DF2, all of them were too strong. RPBE's error is mostly that of NH₃ and two alkanes, which it binds too weakly or not at all. In rev-vdW-DF2, 7 differences between them of over 0.2 eV (0.61 on average) were 25% off, and 100% had the right sign. So rev-vdW-DF2 missed our pass mark (0.2 eV and 25%, with differences under 50% off and 85% right in sign). Trends between faces are barely tested. No measured case had a halogen, a precursor or a large ligand, or was on Mo or a compound.", "That check is of clean faces. Among spectators only two values were checked, water's binding among O on Ru and CO's barrier to burning among O on Rh (with 0.44 of a layer, against the measured 0.5), and the mean absolute error was 0.18 eV (20% of the mean size) in rev-vdW-DF2, 0.33 (37%) in r²SCAN+rVV10, 0.18 (21%) in optB88-vdW and 0.27 (30%) in RPBE. These are too few for a pass.", "A lower arrangement may exist. A fragment that is no step's reactant has seldom had such a start.", "Of 161 random states and tops on covered faces, a search twice as long from another seed found one lower by over 0.1 eV for 29 (18%), by 1.12 eV at most, and only a higher one for 25. It found one for 1 of the 2 that had none.", "In 14 random cases with no spin in the narrower cells, VASP's r²SCAN+rVV10 gave the saddles' heights over their two ends within 0.008 eV of this program's on average (1.0% of their mean size), and 0.04 eV at worst."], "search": "The learned potential PET-MAD relaxed 68 starts, and then 32 changes to the lowest. Some were set aside, as it bonded to a spectator (4 starts); a spectator rose out of contact with the slab (3 starts); it broke up (1 start). Another learned potential relaxed the lowest again. DFT relaxed 5 of the proposed structures.", "reaction": "2 CH4(g) → CHC* + 3.5 H2(g)", "its_energy_eV": {"covered": {"rev-vdW-DF2": 1.92, "r²SCAN+rVV10": 2.07, "optB88-vdW": 2.06, "RPBE": 2.56, "range": "0.64 eV, 30% of their mean size (0.15 eV without RPBE)", "signs": "agree"}, "clean": {"rev-vdW-DF2": 1.49, "r²SCAN+rVV10": 1.58, "optB88-vdW": 1.64, "RPBE": 2.25}}, "rise_from_the_clean_face_eV": {"rev-vdW-DF2": 0.43, "r²SCAN+rVV10": 0.48, "optB88-vdW": 0.42, "RPBE": 0.31, "range": "0.17 eV, 41% of their mean size (0.06 eV without RPBE)", "signs": "agree"}, "in_rev-vdW-DF2": {"bonded": "C to 3 Ir; C to 2 Ir", "bonded_on_the_clean_face": "C to 3 Ir; C to 2 Ir", "bonds_to_the_slab_Å": {"C1–Ir(s)": [2.02, 2.06, 2.06], "C2–Ir(s)": [2.09, 2.11]}, "own_bonds_Å": {"C1–C2": 1.44, "C2–H3": 1.1}, "bader_charge_e": -0.41, "bader_charges_e": {"C1": -0.35, "C2": -0.17, "H3": 0.12}, "work_function_eV": {"the_layer_alone": 6.39, "with_it": 6.35}, "wavenumbers_cm-1": "386 420 433 473 599 811 1063 1148 3013", "to_the_nearest_spectators_Å": ["C2–O(l) 2.97", "C2–O(l) 2.98", "C2–O(l) 3.73"], "structure_Å": "C1 0.00 0.00 -0.06; C2 -0.68 -0.88 0.85; H3 -0.57 -0.78 1.94; Ir(s) -1.29 0.64 -1.53; Ir(s) 0.88 -1.13 -1.55; Ir(s) 1.19 1.45 -0.79; Ir(s) -2.58 -1.12 0.01; Ir(s) -0.54 -2.80 0.00; O(l) 0.62 -3.50 1.38; O(l) -3.46 0.11 1.25; O(l) -3.95 -2.65 0.63"}, "run_times": ["a search for a fragment's layers with the learned potential PET-MAD (94 atoms): 4,144 s on 16 vCPUs (AMD EPYC).", "anneals by molecular dynamics, and relaxations with a learned potential, and not DFT (78 atoms): 86 s on one shared H100.", "relaxations with a learned potential, and not DFT, 2 runs (78 to 81 atoms): 1 s each on one shared H100.", "rev-vdW-DF2 relaxation of a slab in our DFT code, 9 runs (78 to 81 atoms): 64 to 188 s each on 16 vCPUs (AMD EPYC, Intel Xeon).", "rev-vdW-DF2 single point on a slab in our DFT code, with a search for lower electronic states, 3 runs (78 to 81 atoms): 34 to 687 s each on 16 vCPUs (AMD EPYC, Intel Xeon).", "a search for a fragment's poses with the learned potential PET-MAD (75 atoms): 132 s on 16 vCPUs (Intel Xeon).", "a search for a fragment's poses among spectators with the learned potential PET-MAD (81 atoms): 352 s on 16 vCPUs (Intel Xeon).", "r²SCAN+rVV10 single point on a slab in our DFT code, with a search for lower electronic states, 2 runs (78 to 81 atoms): 156 to 325 s each on 16 vCPUs (AMD EPYC).", "optB88-vdW single point on a slab in our DFT code, with a search for lower electronic states, 2 runs (78 to 81 atoms): 65 to 119 s each on 16 vCPUs (AMD EPYC, Intel Xeon).", "RPBE single point on a slab in our DFT code, with a search for lower electronic states, 2 runs (78 to 81 atoms): 61 to 72 s each on 16 vCPUs (AMD EPYC).", "rev-vdW-DF2 force constants of an adsorbate by finite differences in our DFT code (81 atoms): 485 s on 16 vCPUs (AMD EPYC)."]}